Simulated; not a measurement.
{"material": "amorphous Si₅₂Y₄₀B₈ oxynitride with 51% N", "family": "silicate glasses and oxynitrides", "design": {"base": "Si", "second": "Y", "second_percent": 40, "third": "B", "third_percent": 8, "fourth": null, "fourth_percent": 0, "nitrogen": 51}, "nominal_atomic_percent": {"B": 3.33, "N": 29.77, "O": 28.6, "Si": 21.65, "Y": 16.65}, "method": "One cell of this glass, which learned potentials quenched from the melt and DFT then relaxed. One cell's values scatter about the glass's. Springs kept the hot anions from pairing. So fast a quench leaves more disorder than a real glass has, and the composition may really crystallise or unmix. VASP then calculated the cells in r²SCAN+rVV10 at one k-point, without spin. A cell counts as relaxed if no force is over 0.15 eV/Å. A learned potential proposes how the ions follow a strain or a field, and directions in which it slides are pinned. That can leave one cell's modulus a fifth too high. The moduli are Voigt's averages, an upper bound. Neighbours are counted within 1.32 times the cation's usual distance to its three nearest anions, and their means are over the cations. The mean bond length averages each kind of bond's median. The formation energy is from the elements' crystals and molecules, whose runs had their own cutoff and k-meshes, with no correction. The electrons' responses are plain r²SCAN's. The spectrum is of independent electrons on a finer mesh, with the empty bands raised by HSE06's shift. Tauc's line is fitted where α is 30,000 to 200,000 per cm, and no gap is given where it ends well below the cells' lowest transitions. The index is at 633 nm, from ε∞ in a finite field, with that spectrum's dispersion.", "check_against_measurements": {"summary": "Against measurements on dense films and bulk glasses of oxides and oxynitrides, this method's mean error, and its root-mean-square error in a change, were: density 1% low and 5% (45 cases); Young's modulus 18% low and 21% (29 cases); index 1% high and 3% (34 cases); dielectric constant κ 3% low and 37% (76 cases); Tauc gap 13% low and 23% (31 cases, and 1 with no value). Over amorphous materials of all sorts, they were 1% high and 2% for 50 bond lengths, and 1% high and 13% for 53 coordination numbers. No formation energy or thermal conductivity was compared.", "properties": {"density": {"bar": "met", "least_change_taken_as_resolved": "12%"}, "Young's modulus": {"bar": "missed, with an error in a change of 21% (23% among films), against a bar of 11% and 64% for predicting no change", "least_change_taken_as_resolved": "26%"}, "refractive index": {"bar": "missed, with an error in a change of 4.1% among films, against a bar of 3.5% and 19% for predicting no change", "least_change_taken_as_resolved": "7%"}, "dielectric constant κ": {"bar": "missed, with an error in a change of 37% (45% among films), against a bar of 15% and 90% for predicting no change", "least_change_taken_as_resolved": "45%"}, "Tauc gap": {"bar": "missed, with an error in a change of 23%, against a bar of 9% and 39% for predicting no change", "least_change_taken_as_resolved": "26%"}, "mean bond length": {"bar": "missed, with an error in a change of 2.7% among films, against a bar of 2% and 22% for predicting no change", "least_change_taken_as_resolved": "4%"}, "mean coordination number": {"bar": "missed, with an error in a change of 13% (15% among films), against a bar of 10% and 69% for predicting no change", "least_change_taken_as_resolved": "17%"}}}, "caution": "Some of these results are doubtful; see the notes after them.", "atoms_in_the_cell": {"B": 3, "N": 30, "O": 29, "Si": 22, "Y": 17}, "density_g_per_cm3": 3.75, "youngs_modulus_gpa": 113.971, "mean_coordination": 4.762, "mean_bond_length_angstrom": 2.036, "formation_energy_ev_per_atom": -2.309, "static_dielectric_constant": 10.804, "refractive_index": 1.943, "tauc_gap_ev": 4.478, "bulk_modulus_gpa": 88.153, "shear_modulus_gpa": 44.363, "electronic_dielectric_constant": 3.656, "hse06_gap_between_levels_at_gamma_ev": 4.023, "failures": [], "structure_from_the_learned_potential": {"cubic_cell_side_angstrom": 11.06, "positions_angstrom": {"B": [[10.454, 4.671, 3.876], [3.98, 8.343, 10.292], [4.07, 0.175, 4.521]], "N": [[0.791, 4.077, 0.494], [7.452, 2.787, 0.243], [9.389, 5.148, 4.542], [8.388, 1.0, 9.065], [0.552, 4.503, 3.262], [4.732, 7.742, 2.734], [1.596, 6.35, 10.137], [6.941, 8.679, 4.229], [10.273, 5.934, 9.645], [8.617, 2.958, 6.846], [5.354, 8.128, 10.091], [4.817, 5.906, 7.645], [0.44, 6.167, 7.235], [7.702, 3.42, 3.134], [7.589, 8.126, 1.56], [5.496, 8.688, 7.365], [3.33, 9.288, 9.307], [6.665, 4.417, 5.512], [2.924, 1.911, 9.06], [10.063, 9.582, 10.925], [6.765, 3.574, 8.524], [7.332, 5.677, 10.506], [3.323, 0.945, 3.578], [0.619, 8.515, 8.776], [2.754, 7.838, 6.967], [7.009, 6.272, 3.486], [4.031, 5.188, 10.911], [10.087, 1.297, 0.214], [3.284, 7.878, 0.416], [3.109, 3.307, 2.018]], "O": [[9.508, 7.922, 3.719], [2.295, 5.996, 4.996], [9.061, 9.376, 6.419], [3.021, 3.755, 7.159], [10.548, 10.622, 2.33], [4.659, 2.647, 10.893], [0.82, 10.865, 4.767], [3.393, 10.557, 5.519], [8.324, 8.269, 8.977], [5.617, 1.867, 2.311], [0.648, 2.812, 8.281], [9.166, 3.481, 9.777], [6.667, 1.129, 6.878], [8.083, 11.011, 1.366], [8.299, 5.691, 7.306], [10.86, 6.714, 1.102], [5.434, 0.064, 4.485], [5.664, 4.297, 1.629], [4.31, 10.138, 1.475], [4.861, 7.046, 5.314], [8.028, 0.233, 4.409], [2.084, 8.865, 2.454], [2.277, 5.853, 1.773], [1.917, 1.623, 6.307], [0.516, 7.822, 5.235], [4.666, 3.087, 4.375], [5.583, 10.829, 9.274], [1.851, 0.181, 0.353], [1.604, 10.368, 7.339]], "Si": [[7.596, 4.084, 10.108], [1.617, 4.269, 1.964], [3.678, 8.692, 1.902], [4.451, 7.391, 6.918], [5.144, 9.369, 8.874], [7.5, 4.257, 6.956], [2.112, 8.994, 8.06], [1.565, 6.888, 6.13], [0.229, 5.589, 10.983], [2.156, 2.458, 7.686], [4.115, 2.312, 3.084], [4.287, 3.845, 0.82], [7.649, 1.966, 7.889], [5.754, 7.45, 4.02], [2.818, 6.25, 0.21], [1.911, 0.065, 5.932], [0.491, 6.791, 8.844], [8.765, 1.924, 10.467], [7.68, 4.795, 4.126], [9.642, 10.859, 0.931], [6.789, 3.047, 1.799], [7.97, 7.734, 3.129]], "Y": [[1.15, 9.106, 10.942], [9.55, 7.19, 6.032], [5.939, 6.584, 0.999], [6.729, 6.81, 8.636], [9.511, 9.974, 8.715], [4.192, 4.806, 5.612], [6.819, 2.065, 4.784], [0.805, 6.978, 3.189], [1.64, 11.045, 2.579], [6.843, 10.097, 6.033], [9.803, 10.177, 4.4], [8.981, 7.537, 10.971], [3.984, 0.582, 10.479], [6.482, 10.245, 2.458], [10.202, 4.266, 7.902], [4.39, 3.937, 8.929], [0.946, 2.114, 10.429]]}}, "structure_relaxed_by_dft": {"cubic_cell_side_angstrom": 11.048, "positions_angstrom": {"B": [[10.43, 4.637, 3.893], [3.995, 8.341, 10.297], [4.061, 0.16, 4.515]], "N": [[0.784, 4.057, 0.503], [7.457, 2.789, 0.233], [9.381, 5.148, 4.566], [8.382, 1.0, 9.045], [0.549, 4.478, 3.276], [4.724, 7.749, 2.754], [1.579, 6.346, 10.16], [6.952, 8.648, 4.253], [10.256, 5.919, 9.63], [8.606, 2.951, 6.821], [5.374, 8.153, 10.1], [4.805, 5.897, 7.647], [0.446, 6.163, 7.232], [7.719, 3.413, 3.123], [7.596, 8.139, 1.565], [5.488, 8.673, 7.354], [3.33, 9.278, 9.298], [6.656, 4.413, 5.492], [2.935, 1.893, 9.046], [10.056, 9.566, 10.915], [6.765, 3.569, 8.503], [7.315, 5.668, 10.491], [3.319, 0.918, 3.561], [0.615, 8.499, 8.777], [2.747, 7.836, 6.962], [7.001, 6.258, 3.469], [4.03, 5.198, 10.917], [10.086, 1.281, 0.196], [3.294, 7.874, 0.43], [3.116, 3.296, 2.012]], "O": [[9.507, 7.906, 3.718], [2.295, 5.975, 5.001], [9.051, 9.385, 6.413], [3.045, 3.754, 7.152], [10.505, 10.608, 2.332], [4.681, 2.66, 10.874], [0.813, 10.867, 4.76], [3.38, 10.54, 5.521], [8.324, 8.268, 8.939], [5.627, 1.857, 2.302], [0.668, 2.844, 8.263], [9.163, 3.472, 9.752], [6.657, 1.131, 6.855], [8.049, 11.035, 1.324], [8.276, 5.689, 7.293], [10.801, 6.669, 1.123], [5.428, 0.055, 4.487], [5.674, 4.296, 1.633], [4.318, 10.133, 1.47], [4.852, 7.025, 5.314], [8.003, 0.221, 4.37], [2.066, 8.876, 2.432], [2.256, 5.845, 1.786], [1.922, 1.63, 6.295], [0.511, 7.813, 5.232], [4.663, 3.055, 4.372], [5.572, 10.841, 9.227], [1.842, 0.193, 0.336], [1.578, 10.363, 7.341]], "Si": [[7.587, 4.075, 10.082], [1.61, 4.255, 1.972], [3.671, 8.694, 1.913], [4.438, 7.38, 6.916], [5.134, 9.368, 8.856], [7.487, 4.251, 6.933], [2.1, 8.986, 8.062], [1.566, 6.879, 6.126], [0.207, 5.562, 10.979], [2.174, 2.462, 7.675], [4.117, 2.285, 3.075], [4.293, 3.849, 0.822], [7.641, 1.961, 7.871], [5.752, 7.439, 4.028], [2.81, 6.254, 0.23], [1.902, 0.066, 5.933], [0.496, 6.776, 8.846], [8.758, 1.911, 10.453], [7.68, 4.789, 4.117], [9.616, 10.846, 0.928], [6.8, 3.04, 1.79], [7.968, 7.722, 3.133]], "Y": [[1.158, 9.099, 10.953], [9.541, 7.201, 6.043], [5.946, 6.584, 1.013], [6.719, 6.812, 8.625], [9.525, 9.973, 8.705], [4.182, 4.787, 5.586], [6.813, 2.053, 4.767], [0.764, 6.98, 3.179], [1.598, 0.022, 2.564], [6.834, 10.088, 6.043], [9.791, 10.17, 4.404], [8.974, 7.537, 10.957], [4.007, 0.6, 10.477], [6.477, 10.242, 2.462], [10.196, 4.273, 7.873], [4.397, 3.949, 8.922], [0.936, 2.105, 10.399]]}}, "notes_on_the_results": {"known_limit": "Over the 6 cells of amorphous Si₅₂Y₄₀B₈ oxynitride with 51% N, 3 of the 20 B atoms have only two neighbours. The learned potential's fast quench often leaves such atoms, so boron's coordination here, and the properties that depend on it, needn't be a real glass's."}, "run_times": ["melt and quench on the learned potential PET-MAD-S 1.6 (with VASP's single points, to correct its pressure), 6 runs (101 to 103 atoms): 6,294 to 9,202 s each on 4 vCPUs (AMD EPYC).", "r²SCAN+rVV10 relaxation in VASP, 6 runs (101 to 103 atoms): 278 to 752 s each on 16 vCPUs (AMD EPYC, Intel Xeon).", "r²SCAN response to a field in VASP, 4 runs (101 to 103 atoms): 817 to 1,730 s each on 16 vCPUs (AMD EPYC, Intel Xeon).", "r²SCAN+rVV10 force constants in VASP, 4 runs (101 to 103 atoms): 495 to 542 s each on 16 vCPUs (AMD EPYC).", "r²SCAN+rVV10 elastic constants in VASP, 6 runs (101 to 103 atoms): 568 to 961 s each on 16 vCPUs (AMD EPYC, Intel Xeon).", "HSE06 levels in VASP, 4 runs (101 to 103 atoms): 189 to 311 s each on 16 vCPUs (AMD EPYC).", "r²SCAN optical spectrum in VASP, 4 runs (101 to 103 atoms): 543 to 815 s each on 16 vCPUs (AMD EPYC, Intel Xeon)."]}